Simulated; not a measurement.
{"material": "Gd₃Si₅ on InAlAs₂(110)", "family": "semiconductors under one contact", "design": {"semiconductor": "InAlAs2", "face": "(110)", "contact": "Gd3Si5"}, "name": "Gd₃Si₅ on InAlAs₂(110)", "semiconductor": "InAlAs2", "semiconductor_face": "(110)", "contact": "Gd3Si5", "contact_structure": "AlB₂ type with ordered vacancies", "contact_space_group": "P-62m", "spin": "none, so any magnetic order is left out", "terminating_element": null, "segregated_element": null, "method": "Periodic cells of alternating semiconductor and contact, each with two interfaces and its own orientation of the contact, which takes the strain. The learned potential PET-MAD chose each cell's endings and arrangement. Our DFT code then relaxed all but the semiconductor's middle in r²SCAN (PAW, 480 eV). A barrier joins r²SCAN's Fermi level to the bulk's HSE06 band edges through the electrostatic potential in that middle, with spin–orbit coupling in the valence edge. It and the interface energy are means of the cell's two interfaces. The interface energy is against the bulk semiconductor and the strained contact, whose strain energy is the learned potential's, at the chemical potentials given, which are in the middle of any range that is left free, and against the pure element for any added atoms. That with no reservoir has each cell at the potentials that favour it least, of those that the two crystals allow with the difference between the two mixed elements held as given. A relaxation has settled once its forces are under 0.12 eV/Å and the next step promises under 0.03 eV, or once they are under 0.35 eV/Å and two steps have gained under 0.03 eV.", "check_against_measurements": {"summary": "The calculated electron barriers were compared with 84 published values, for cleanly laid metals and a few silicides on 16 semiconductors, and their difference between two semiconductors under one contact was 0.42 eV off (root mean square), or 0.38 eV without two partly finished cases. Diamond, SiC, GaN and ZnO were then set aside, as their barriers had been 0.6 to 1.2 eV off in separate checks of changing the contact, and on the other eleven it was 0.30 eV off, against 0.58 eV for predicting none, with barriers that were 0.16 eV too low on average, and nearly 0.4 eV on ZnS, ZnTe and CdTe. The difference between two contacts on one III–V crystal was worse than predicting none, and so was that between two nitrides or other such compounds on Si or Ge. On Ge, counting a later comparison, six of the seven contacts that were calculated under 0.35 eV measure 0.49 to 0.60. The ordered alloys, InAs, GaSb, AlSb, AlP, BP, BAs, BeTe, CdSe, the polar faces of CdS, compound contacts on any of these but Si and Ge, hole barriers, interface energies and the effect of changing the face are unchecked.", "properties": {"electron barrier": {"bar": "missed, with an error in a change of 0.42 eV, against a bar of 0.40 and 1.50 for predicting no change, once two partly finished cases are counted", "least_change_taken_as_resolved": "0.45 eV"}}, "failed": {"a barrier's change between two contacts on one III–V crystal": "an error in a change of 0.22 eV, against a bar of 0.40 and 0.17 for predicting no change", "a barrier's change between two nitrides or other such compounds on Si or Ge": "an error in a change of 0.36 eV, against a bar of 0.40 and 0.26 for predicting no change"}}, "known_limit": "Where our DFT code holds a lanthanide's 4f shell in the core, it uses pslibrary's PAW files with an added f projector. That projector was set by agreement with VASP, so a repeat in VASP isn't wholly independent.", "notes": ["arsenic's chemical potential is against its layers as r²SCAN relaxed them, which lie much further apart than in grey arsenic", "the 4f electrons of Gd are held in the core, as for a trivalent atom", "every interface is clean and at 0 K; the search lets the outer 3 to 4 Å of each crystal mix, which for a reactive metal can take up most or all of the contact, as that may be only 11 Å thick", "the search is short and can miss the lowest arrangement, and the barriers have no image lowering or band bending", "the k-mesh is shifted to leave out the zone's centre, so states at a band's very edge aren't sampled; a negative barrier means that the Fermi level lies in the band, and its size is rough", "VASP supplied the band edges' small steps from the k-mesh to the true extrema, and the spin–orbit shift", "the learned potential was given Y in place of Gd", "the two mixed elements' chemical potentials differ as the energies of formation of InAs and AlAs do, or as nearly as the contact allows", "InAlAs₂ is an ordered crystal, which stands for the alloy with equal parts"], "caution": "Some of these results are doubtful; see the notes after them.", "electron_barrier_eV": 0.5, "hole_barrier_eV": 0.86, "hse06_band_gap_eV": 1.36, "interface_energy_J_per_m2": -0.16, "interface_energy_with_no_reservoir_J_per_m2": 0.39, "values_are": "means over the cells", "cells_without_a_result": 0, "barrier_standard_error_eV": 0.14, "barrier_standard_error_is": "from the 0.14 eV by which such a contact's cells usually scatter", "chemical_potentials_against_the_elements_eV": {"In": -0.37, "Al": -0.85, "As": -0.37, "Gd": -0.98, "Si": -0.59}, "cells": [{"contact_face": "(11-20)", "contact_strains_percent": [1.7, -0.7], "area_angstrom2": 98.1, "formula": "Al24As55Gd31In28Si42", "electron_barrier_eV": 0.5, "hole_barrier_eV": 0.86, "interface_energy_J_per_m2": -0.16, "rough_electron_barriers_at_the_semiconductors_upper_and_lower_faces_from_the_field_in_its_middle_eV": [0.4, 0.6], "k_mesh": [4, 2, 1], "largest_force_eV_per_angstrom": 0.099, "relaxation_settled": true, "thickest_mixed_layer_angstrom": 1.8, "contact_atoms": 73, "contact_atoms_over_3.6_angstrom_from_the_semiconductors": 52, "structure_from_the_learned_potential": {"lattice_angstrom": [[8.311, 0.0, 0.0], [0.0, 11.803, 0.0], [-0.023, 2.777, 43.592]], "species": ["Si", "Si", "Si", "Si", "Si", "Si", "Si", "Si", "Si", "Si", "Gd", "Gd", "Gd", "Gd", "Gd", "Gd", "As", "As", "As", "As", "In", "In", "As", "As", "In", "In", "Al", "Al", "As", "As", "Al", "Al", "As", "As", "As", "As", "As", "As", "In", "In", "In", "In", "Al", "Al", "Al", "Al", "As", "As", "As", "As", "As", "As", "As", "As", "In", "In", "In", "In", "Al", "As", "Al", "As", "Al", "As", "Al", "As", "As", "As", "As", "As", "In", "In", "In", "In", "Al", "As", "Al", "As", "Al", "As", "Al", "As", "As", "As", "As", "As", "In", "In", "In", "In", "Al", "As", "Al", "As", "Al", "As", "Al", "As", "As", "As", "As", "As", "In", "In", "In", "In", "Al", "Al", "As", "Al", "Al", "As", "As", "As", "In", "As", "As", "As", "As", "In", "In", "In", "Gd", "As", "Gd", "Gd", "Gd", "Gd", "Gd", "Gd", "Si", "Si", "Si", "Si", "Si", "Si", "Si", "Si", "Si", "Si", "Gd", "Gd", "Gd", "Gd", "Gd", "Gd", "Si", "Si", "Si", "Si", "Si", "Si", "Si", "Si", "Si", "Si", "Gd", "Gd", "Gd", "Gd", "Gd", "Gd", "Si", "Si", "Si", "Si", "Si", "Si", "Si", "Si", "Si", "Si", "Gd", "Gd", "Gd", "Gd", "Gd", "Gd", "Si", "Si"], "cartesian_positions_angstrom": [[6.245, 5.272, -18.306], [2.089, 5.278, -18.311], [6.243, 1.529, -18.204], [2.087, 1.524, -18.209], [2.09, 7.478, -17.425], [6.246, 7.48, -17.424], [6.241, 11.214, -17.092], [2.086, 11.216, -17.086], [6.249, 3.345, -16.659], [2.094, 3.344, -16.665], [4.164, 9.284, -16.249], [8.32, 9.284, -16.249], [4.165, 5.472, -16.141], [8.322, 5.472, -16.141], [4.166, 1.295, -15.943], [8.322, 1.295, -15.943], [2.088, 7.267, -15.104], [6.244, 7.266, -15.103], [4.168, 10.816, -13.659], [8.322, 10.816, -13.659], [6.244, 2.743, -13.663], [2.088, 2.744, -13.663], [4.166, 4.398, -13.506], [8.321, 4.398, -13.506], [6.244, 9.226, -13.226], [2.089, 9.227, -13.226], [4.164, 5.841, -11.51], [8.32, 5.841, -11.509], [2.087, 7.258, -11.469], [6.243, 7.258, -11.468], [8.321, 11.843, -11.363], [4.165, 11.843, -11.363], [2.088, 1.343, -11.403], [6.244, 1.343, -11.402], [4.161, 4.594, -9.365], [0.006, 4.594, -9.365], [8.317, 10.415, -9.348], [4.162, 10.415, -9.348], [2.082, 2.983, -9.361], [6.238, 2.984, -9.361], [2.083, 8.818, -9.326], [6.238, 8.818, -9.326], [0.002, 11.803, -7.277], [4.158, 11.803, -7.277], [0.002, 5.894, -7.268], [4.158, 5.894, -7.268], [2.08, 1.354, -7.289], [6.236, 1.354, -7.289], [2.08, 7.232, -7.255], [6.236, 7.232, -7.255], [8.311, 10.455, -5.194], [8.311, 4.554, -5.194], [4.156, 10.455, -5.194], [4.156, 4.554, -5.194], [6.233, 8.852, -5.194], [6.233, 2.951, -5.194], [2.078, 8.852, -5.194], [2.078, 2.951, -5.194], [8.311, 0.0, -3.117], [6.233, 7.249, -3.117], [8.311, 5.901, -3.117], [6.233, 1.348, -3.117], [4.156, 0.0, -3.117], [2.078, 7.249, -3.117], [4.156, 5.901, -3.117], [2.078, 1.348, -3.117], [8.311, 10.455, -1.039], [8.311, 4.554, -1.039], [4.156, 10.455, -1.039], [4.156, 4.554, -1.039], [6.233, 8.852, -1.039], [6.233, 2.951, -1.039], [2.078, 8.852, -1.039], [2.078, 2.951, -1.039], [8.311, 0.0, 1.039], [6.233, 7.249, 1.039], [8.311, 5.901, 1.039], [6.233, 1.348, 1.039], [4.156, 0.0, 1.039], [2.078, 7.249, 1.039], [4.156, 5.901, 1.039], [2.078, 1.348, 1.039], [8.311, 10.455, 3.117], [8.311, 4.554, 3.117], [4.156, 10.455, 3.117], [4.156, 4.554, 3.117], [6.233, 8.852, 3.117], [6.233, 2.951, 3.117], [2.078, 8.852, 3.117], [2.078, 2.951, 3.117], [8.311, 0.0, 5.194], [6.233, 7.249, 5.194], [8.311, 5.901, 5.194], [6.233, 1.348, 5.194], [4.156, 0.0, 5.194], [2.078, 7.249, 5.194], [4.156, 5.901, 5.194], [2.078, 1.348, 5.194], [4.176, 4.545, 7.256], [8.286, 4.548, 7.258], [4.149, 10.451, 7.28], [0.002, 10.449, 7.282], [6.229, 8.884, 7.233], [2.073, 2.974, 7.243], [2.075, 8.842, 7.286], [6.231, 2.898, 7.337], [4.134, 5.964, 9.258], [0.015, 5.974, 9.256], [2.069, 1.233, 9.215], [4.183, 11.733, 9.396], [8.268, 11.729, 9.398], [6.227, 7.394, 9.435], [2.077, 7.325, 9.428], [6.228, 1.33, 9.461], [2.074, 2.837, 11.195], [0.046, 4.542, 11.305], [4.117, 4.524, 11.304], [4.027, 10.664, 11.62], [0.108, 10.658, 11.623], [2.072, 8.773, 11.712], [6.221, 9.243, 11.84], [6.247, 2.624, 11.82], [6.229, 6.119, 11.905], [2.066, 2.162, 13.667], [4.173, 0.304, 14.123], [8.266, 0.308, 14.124], [4.118, 8.303, 14.16], [0.015, 8.304, 14.158], [4.078, 4.172, 14.213], [0.05, 4.169, 14.213], [6.222, 6.207, 14.836], [2.064, 6.227, 15.046], [2.065, 10.206, 15.122], [6.221, 10.274, 15.245], [6.217, 2.159, 15.317], [2.066, 0.519, 16.262], [6.222, 8.19, 16.309], [6.22, 4.278, 16.344], [2.064, 4.236, 16.428], [2.064, 8.199, 16.406], [8.298, 6.239, 17.382], [4.142, 6.239, 17.38], [8.314, 10.14, 17.448], [4.126, 10.139, 17.449], [8.305, 2.39, 17.517], [4.134, 2.39, 17.519], [2.065, 0.319, 18.591], [6.22, 0.374, 18.112], [2.065, 4.656, 18.805], [6.221, 4.58, 18.751], [2.067, 7.801, 18.792], [6.221, 7.938, 18.705], [2.065, 2.397, 19.72], [6.22, 2.312, 19.662], [2.064, 10.069, 19.692], [6.22, 10.204, 19.608], [8.272, 0.35, 20.718], [4.168, 0.35, 20.72], [8.288, 4.195, 20.856], [4.152, 4.196, 20.856], [8.278, 8.286, 20.815], [4.161, 8.286, 20.816], [2.065, 6.248, 21.517], [6.22, 6.233, 21.481], [2.065, 10.477, 22.041], [6.221, 10.403, 22.001], [2.066, 2.007, 22.094], [6.222, 2.079, 22.068], [2.064, 8.196, 22.938], [6.22, 8.162, 22.943], [2.063, 4.307, 22.991], [6.218, 4.331, 23.003], [8.306, 6.22, 24.123], [4.135, 6.22, 24.122], [8.295, 10.113, 24.093], [4.148, 10.113, 24.093], [8.297, 2.404, 24.199], [4.143, 2.404, 24.199], [2.065, 0.395, 24.804], [6.221, 0.394, 24.791]]}, "structure_relaxed_in_r2scan": {"lattice_angstrom": [[8.311, 0.0, 0.0], [0.0, 11.803, 0.0], [-0.022, 2.764, 43.727]], "species": ["Si", "Si", "Si", "Si", "Si", "Si", "Si", "Si", "Si", "Si", "Gd", "Gd", "Gd", "Gd", "Gd", "Gd", "As", "As", "As", "As", "In", "In", "As", "As", "In", "In", "Al", "Al", "As", "As", "Al", "Al", "As", "As", "As", "As", "As", "As", "In", "In", "In", "In", "Al", "Al", "Al", "Al", "As", "As", "As", "As", "As", "As", "As", "As", "In", "In", "In", "In", "Al", "As", "Al", "As", "Al", "As", "Al", "As", "As", "As", "As", "As", "In", "In", "In", "In", "Al", "As", "Al", "As", "Al", "As", "Al", "As", "As", "As", "As", "As", "In", "In", "In", "In", "Al", "As", "Al", "As", "Al", "As", "Al", "As", "As", "As", "As", "As", "In", "In", "In", "In", "Al", "Al", "As", "Al", "Al", "As", "As", "As", "In", "As", "As", "As", "As", "In", "In", "In", "Gd", "As", "Gd", "Gd", "Gd", "Gd", "Gd", "Gd", "Si", "Si", "Si", "Si", "Si", "Si", "Si", "Si", "Si", "Si", "Gd", "Gd", "Gd", "Gd", "Gd", "Gd", "Si", "Si", "Si", "Si", "Si", "Si", "Si", "Si", "Si", "Si", "Gd", "Gd", "Gd", "Gd", "Gd", "Gd", "Si", "Si", "Si", "Si", "Si", "Si", "Si", "Si", "Si", "Si", "Gd", "Gd", "Gd", "Gd", "Gd", "Gd", "Si", "Si"], "cartesian_positions_angstrom": [[6.242, 5.35, -18.376], [2.086, 5.351, -18.397], [6.242, 1.535, -18.28], [2.086, 1.529, -18.295], [2.086, 7.492, -17.391], [6.241, 7.504, -17.397], [6.242, 11.268, -17.09], [2.086, 11.276, -17.073], [6.242, 3.44, -16.87], [2.087, 3.445, -16.884], [4.162, 9.303, -16.233], [8.321, 9.303, -16.233], [4.161, 5.528, -16.17], [8.322, 5.528, -16.17], [4.165, 1.404, -16.007], [8.318, 1.404, -16.007], [2.086, 7.292, -15.058], [6.242, 7.291, -15.064], [4.165, 10.859, -13.635], [8.317, 10.859, -13.635], [6.241, 2.676, -13.683], [2.085, 2.681, -13.688], [4.164, 4.338, -13.542], [8.318, 4.338, -13.542], [6.241, 9.28, -13.212], [2.085, 9.284, -13.214], [4.161, 5.821, -11.558], [8.318, 5.821, -11.558], [2.084, 7.256, -11.509], [6.239, 7.254, -11.508], [8.317, 11.846, -11.323], [4.162, 11.846, -11.323], [2.084, 1.341, -11.374], [6.24, 1.341, -11.369], [4.159, 4.596, -9.38], [0.005, 4.596, -9.38], [8.316, 10.387, -9.332], [4.16, 10.387, -9.332], [2.082, 2.988, -9.362], [6.238, 2.99, -9.36], [2.082, 8.787, -9.341], [6.238, 8.787, -9.341], [0.002, 11.799, -7.28], [4.158, 11.799, -7.28], [0.003, 5.891, -7.277], [4.158, 5.891, -7.277], [2.08, 1.36, -7.285], [6.236, 1.36, -7.284], [2.08, 7.228, -7.249], [6.236, 7.228, -7.25], [8.311, 10.455, -5.194], [8.311, 4.554, -5.194], [4.156, 10.455, -5.194], [4.156, 4.554, -5.194], [6.233, 8.852, -5.194], [6.233, 2.951, -5.194], [2.078, 8.852, -5.194], [2.078, 2.951, -5.194], [8.311, 0.0, -3.117], [6.233, 7.249, -3.117], [8.311, 5.901, -3.117], [6.233, 1.348, -3.117], [4.156, 0.0, -3.117], [2.078, 7.249, -3.117], [4.156, 5.901, -3.117], [2.078, 1.348, -3.117], [8.311, 10.455, -1.039], [8.311, 4.554, -1.039], [4.156, 10.455, -1.039], [4.156, 4.554, -1.039], [6.233, 8.852, -1.039], [6.233, 2.951, -1.039], [2.078, 8.852, -1.039], [2.078, 2.951, -1.039], [8.311, 0.0, 1.039], [6.233, 7.249, 1.039], [8.311, 5.901, 1.039], [6.233, 1.348, 1.039], [4.156, 0.0, 1.039], [2.078, 7.249, 1.039], [4.156, 5.901, 1.039], [2.078, 1.348, 1.039], [8.311, 10.455, 3.117], [8.311, 4.554, 3.117], [4.156, 10.455, 3.117], [4.156, 4.554, 3.117], [6.233, 8.852, 3.117], [6.233, 2.951, 3.117], [2.078, 8.852, 3.117], [2.078, 2.951, 3.117], [8.311, 0.0, 5.194], [6.233, 7.249, 5.194], [8.311, 5.901, 5.194], [6.233, 1.348, 5.194], [4.156, 0.0, 5.194], [2.078, 7.249, 5.194], [4.156, 5.901, 5.194], [2.078, 1.348, 5.194], [4.171, 4.528, 7.237], [8.29, 4.529, 7.238], [4.133, 10.436, 7.268], [0.017, 10.435, 7.268], [6.23, 8.895, 7.228], [2.074, 2.956, 7.256], [2.076, 8.811, 7.303], [6.23, 2.903, 7.314], [4.148, 5.916, 9.255], [-0.004, 5.918, 9.255], [2.071, 1.239, 9.242], [4.184, 11.728, 9.375], [8.27, 11.727, 9.374], [6.227, 7.37, 9.398], [2.073, 7.259, 9.416], [6.228, 1.307, 9.384], [2.07, 2.85, 11.244], [-0.027, 4.458, 11.283], [4.173, 4.452, 11.282], [4.007, 10.628, 11.574], [0.129, 10.626, 11.574], [2.068, 8.728, 11.677], [6.223, 9.263, 11.818], [6.233, 2.462, 11.811], [6.226, 6.134, 11.894], [2.067, 2.174, 13.726], [4.19, 0.312, 14.1], [8.253, 0.313, 14.099], [4.109, 8.318, 14.154], [0.024, 8.318, 14.153], [4.074, 4.205, 14.222], [0.058, 4.204, 14.224], [6.222, 6.224, 14.925], [2.066, 6.248, 15.101], [2.066, 10.215, 15.078], [6.222, 10.272, 15.214], [6.221, 2.295, 15.1], [2.065, 0.505, 16.259], [6.221, 8.228, 16.313], [6.22, 4.276, 16.351], [2.065, 4.231, 16.427], [2.065, 8.247, 16.381], [8.299, 6.26, 17.413], [4.141, 6.26, 17.413], [8.327, 10.166, 17.475], [4.113, 10.166, 17.476], [8.295, 2.393, 17.514], [4.145, 2.393, 17.515], [2.064, 0.359, 18.585], [6.22, 0.377, 18.328], [2.064, 4.623, 18.799], [6.22, 4.548, 18.752], [2.065, 7.954, 18.745], [6.22, 8.019, 18.689], [2.064, 2.414, 19.712], [6.22, 2.351, 19.702], [2.064, 10.121, 19.706], [6.22, 10.203, 19.666], [8.294, 0.364, 20.759], [4.146, 0.364, 20.759], [8.283, 4.219, 20.908], [4.156, 4.219, 20.908], [8.274, 8.296, 20.861], [4.166, 8.296, 20.861], [2.064, 6.243, 21.514], [6.22, 6.245, 21.674], [2.064, 10.365, 22.045], [6.22, 10.397, 22.046], [2.064, 2.159, 22.085], [6.22, 2.126, 22.103], [2.064, 8.161, 22.983], [6.219, 8.206, 23.019], [2.064, 4.355, 23.05], [6.22, 4.318, 23.082], [8.292, 6.247, 24.196], [4.148, 6.247, 24.196], [8.298, 10.114, 24.188], [4.142, 10.115, 24.188], [8.303, 2.418, 24.264], [4.136, 2.418, 24.264], [2.064, 0.418, 25.048], [6.22, 0.42, 25.02]]}}], "notes_on_the_results": {"notes": ["in its cell the two crystals have mixed, so the interface isn't abrupt: the barrier there is that of the mixed layer found, and not of the contact's own crystal and face, and the interface energy includes the heat of that reaction, as far as this thin cell and short search let it go", "the search could add or remove atoms at the chemical potentials given, as if from a reservoir, and the interface energy includes what that gained; had the two crystals been their only source, with pure elements left over or the alloy's proportions shifted, the same cells would give 0.39 J/m², or less if those elements reacted in turn"]}, "run_times": ["structure search with the learned potential PET-MAD (180 atoms): 975 s on 16 vCPUs (AMD EPYC).", "r²SCAN relaxation in our DFT code (180 atoms): 3,169 s on 16 vCPUs (Intel Xeon).", "r²SCAN single point in our DFT code (180 atoms): 177 s on 60 vCPUs (AMD EPYC)."]}